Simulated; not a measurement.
{"formula": "Ti2InC", "space_group": "P6_3/mmc", "property": "a first look at the phonon spectrum and its stability", "method": {"name": "harmonic phonons in a learned potential, starting from the crystal as relaxed in r²SCAN", "program": "the learned potential PET-MAD", "settings": {"potential": "PET-MAD"}, "run_in": "PET-MAD", "by_quantity": ["standard entropy: PET-MAD, harmonic, on a structure that the potential relaxed and DFT didn't, at 298 K", "heat capacity: PET-MAD, harmonic, at constant volume, on a structure that the potential relaxed and DFT didn't, at 298 K", "highest phonon at Γ without LO–TO splitting: PET-MAD, harmonic, on a structure that the potential relaxed and DFT didn't"], "in_general": "The potential, and not DFT, relaxes the crystal. Force constants come from moving each atom in a supercell. A potential has no electric fields or spins, so the LO–TO splitting is missing. In PET-MAD, 14 of 217 non-magnetic crystals known at room temperature have imaginary modes, and nine in ten of the stable ones' entropies lie within 8% of measured ones (CRC Handbook; Robie and Hemingway, 1995). The potential gives the forces, and no DFT is run. Our own scripts relax the crystal, and find the force constants and frequencies at the calculated wavevectors. phonopy interpolates, and the scripts sum over its modes."}, "notes": ["Dispersion: every mode's frequency in cm⁻¹ along three lines from Γ, in the reciprocal axes of the conventional cell, up to the wave that doubles the primitive cell. A point with * is interpolated."], "values": {"has_no_imaginary_phonon_by_a_learned_potential": true, "lowest_optical_phonon_at_Γ_(negative_if_imaginary)_by_a_learned_potential_in_cm⁻¹": 70, "highest_phonon_at_Γ_without_the_LO_shift_by_a_learned_potential_in_cm⁻¹": 616, "lowest_phonon_among_the_waves_that_double_the_cell_(negative_if_imaginary)_by_a_learned_potential_in_cm⁻¹": 44, "most_imaginary_phonon_(negative_or_0_if_there_is_none)_by_a_learned_potential_in_cm⁻¹": 0, "top_of_the_phonon_spectrum_by_a_learned_potential_in_cm⁻¹": 636, "mean_phonon_frequency_by_a_learned_potential_in_cm⁻¹": 303, "ratio_of_the_lowest_phonon_gap's_upper_edge_to_its_lower_(1_if_there_is_no_gap)_by_a_learned_potential": 1.04, "zero-point_energy_by_a_learned_potential_in_meV_per_atom": 56.4, "vibrational_entropy_at_298_K_by_a_learned_potential_in_J/(K·mol_of_atoms)": 22.9, "harmonic_heat_capacity_at_298_K_by_a_learned_potential_in_J/(K·mol_of_atoms)": 20.3}, "structure": {"cell": {"a": 3.132, "c": 14.138}, "sites": [["Ti", "4f", "1/3", "2/3", 0.5785], ["In", "2c", "1/3", "2/3", 0.25], ["C", "2a", 0, 0, 0]], "relaxed_in": "r²SCAN", "starting_structure": "a calculated one from the Materials Project"}, "notes_on_the_results": {"notes": ["Harmonic phonons in the learned potential PET-MAD, which learned r²SCAN, from moving each atom in a supercell at least 10 Å across. The potential itself relaxed the crystal, to 15.01 Å³ per atom, and every value here is for that structure, which DFT didn't relax.", "Stability: no mode is imaginary at the wavevectors that were calculated, and the interpolation finds none between them, though it can miss a weak instability to a uniform strain.", "At Γ the optical modes are at 70 (×2), 90 (×2), 105 (×2), 131, 134, 204, 245 (×2), 250 (×2), 324, 346, 560, 566, 615 (×2) and 616 (×2) cm⁻¹. The whole spectrum's top is 636 cm⁻¹.", "On the zone's boundary, where a wave doubles the cell, the lowest mode at each point is 44 cm⁻¹ at A, 84 cm⁻¹ at M and 84 cm⁻¹ at L. The softest has 60% of its kinetic energy on In and 35% on Ti, and moves the atoms mostly perpendicular to c. In moves furthest.", "Branches, with each element's share of their kinetic energy: 16 from 0 to 302 cm⁻¹ (60% Ti, 37% In); 2 from 315 to 346 cm⁻¹ (99% Ti); 2 from 544 to 570 cm⁻¹ (92% C); 4 from 605 to 636 cm⁻¹ (94% C). The widest gap between them spans 198 cm⁻¹. The lowest gap runs from 302 to 315 cm⁻¹, and the frequency of its upper edge is 1.04 times that of its lower edge.", "The mean frequency is 303 cm⁻¹. By element it is 262 for Ti, 116 for In and 572 for C. At 298 K the root-mean-square displacement along one axis, averaged over all directions, is 0.059 Å for Ti, 0.078 Å for In and 0.065 Å for C.", "The zero-point energy is 56.4 meV per atom, and the vibrational free energy, with it, is 23 meV per atom at 298 K, −75 at 600 K and −262 at 1000 K. At 298 K the entropy is 22.9 and the heat capacity at constant volume 20.3 J/(K·mol of atoms), which is 82% of 3R. These leave out anharmonicity, thermal expansion and any part of the electrons or spins.", "Along (ζ, 0, 0), ζ = 0: 0 (×3), 70 (×2), 90 (×2), 105 (×2), 131, 134, 204, 245 (×2), 250 (×2), 324, 346, 560, 566, 615 (×2), 616 (×2); ζ = 1/8*: 55, 58, 72, 73, 80, 116, 119, 122, 140, 153, 158, 194, 249, 251, 252, 262, 326, 343, 564, 569, 613, 613 (×2), 614; ζ = 1/4*: 76, 79, 100, 107, 115, 125, 172, 172, 187, 188, 210, 223, 255, 256, 267, 280, 327, 335, 566, 569, 609, 610, 615, 615; ζ = 3/8*: 82, 83, 126, 129, 132, 137, 214, 217, 218 (×2), 250, 255, 257, 257, 288, 293, 322, 324, 557, 558, 606, 607, 627, 628; ζ = 1/2: 84, 84, 128, 130, 145, 145, 230, 237, 242, 244, 247, 247, 260, 260, 296, 302, 315, 321, 550, 550, 605, 606, 636, 636.", "Along (ζ, ζ, 0), ζ = 0: as above; ζ = 1/6: 84, 87, 108, 116, 120, 127, 187, 188, 191, 197, 226, 238, 262, 264, 269, 283, 327, 331, 564, 566, 611, 612, 616 (×2); ζ = 1/4*: 105, 107, 128, 130, 133, 134, 220, 227, 234, 237, 251, 256, 281, 286, 288, 289, 319, 322, 551, 552, 618, 619, 628, 629; ζ = 1/3: 124 (×2), 130 (×2), 130, 131, 238, 242, 252 (×2), 253 (×2), 288 (×2), 289 (×2), 320, 324, 544, 546, 628 (×2), 629 (×2); ζ = 1/2: 84, 84, 128, 130, 145, 145, 230, 237, 242, 244, 247, 247, 260, 260, 296, 302, 315, 321, 550, 550, 605, 606, 636, 636.", "Along (0, 0, ζ), ζ = 0: as above; ζ = 1/8*: 12 (×2), 18, 68 (×2), 91 (×2), 104 (×2), 118, 146, 203, 246 (×2), 250 (×2), 325, 345, 560, 566, 615 (×2), 616 (×2); ζ = 1/4*: 23 (×2), 36, 62 (×2), 94 (×2), 103, 104 (×2), 159, 198, 246 (×2), 249 (×2), 328, 343, 561, 565, 615 (×2), 616 (×2); ζ = 3/8*: 34 (×2), 54, 54 (×2), 87, 97 (×2), 102 (×2), 171, 191, 247 (×2), 248 (×2), 332, 340, 562, 564, 616 (×2), 616 (×2); ζ = 1/2: 44 (×4), 71 (×2), 100 (×4), 182 (×2), 248 (×4), 336 (×2), 563 (×2), 616 (×4)."]}, "run_times": {"this_calculation": ["The learned potential PET-MAD, relaxation, and finite-displacement phonons in a supercell (192 atoms, 48 displacements): 48 s on 4 vCPUs (AMD EPYC).", "phonopy, phonon spectrum and thermal properties from given force constants (8 atoms): 2 s on 4 vCPUs (AMD EPYC).", "phonopy, phonon dispersion from given force constants (8 atoms): 2 s on 4 vCPUs (AMD EPYC).", "Together these used 3.5 vCPU-minutes."]}}